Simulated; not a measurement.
{"series": "A molecule parts over two of the surface's atoms (the proton's relay: none; the surface: bare NiO(100); the atoms to which its halves are drawn: Ni and O)", "what_changes": "the etchant", "about": "These values are gathered from the members' own records, and the series may have further members that aren't given here. A pair of members is compared in the methods that have both. The methods disagree on it if two put it in opposite orders, each by more than any stated margin, and it's otherwise too close to tell if one is within that margin. Signs are counted likewise. A percentage is null where the mean size is within the margin. Agreement between methods doesn't show that they're right.", "quantities": [{"quantity": "the largest rise on the whole way from the reactants to the products, any desorption included, in eV", "methods_and_checks": ["Plane-wave PAW DFT on slabs in the DFT code, with no zero-point terms. A learned potential proposed the structures, r²SCAN+rVV10 converged them, and any other method is a single point on those. This sort of step hasn't been checked against measurements. Where 17 saddles from the same search were set against experiments, mostly for small molecules on silicon and metals, r²SCAN+rVV10's energy from the gas was off by 0.38 eV on average (70% of their mean size), and too low in 16. RPBE has no dispersion term, so can put a state that dispersion binds, as it does a large adsorbed molecule, far too high. The methods' agreement is therefore also counted without it."], "members": [{"member": "HBr", "note": "No saddle was found. Its own record lists a doubt.", "r²SCAN+rVV10": 0.0}, {"member": "HCl", "note": "No saddle was found. Its own record lists a doubt.", "r²SCAN+rVV10": 0.0}, {"member": "HF", "note": "No saddle was found, and the barrier is unknown."}]}, {"quantity": "the reaction energy, in eV", "methods_and_checks": ["Plane-wave PAW DFT on slabs in the DFT code, with no zero-point terms. A learned potential proposed the structures, r²SCAN+rVV10 converged them, and any other method is a single point on those. This sort of step hasn't been checked against measurements. Where 17 saddles from the same search were set against experiments, mostly for small molecules on silicon and metals, r²SCAN+rVV10's energy from the gas was off by 0.38 eV on average (70% of their mean size), and too low in 16. RPBE has no dispersion term, so can put a state that dispersion binds, as it does a large adsorbed molecule, far too high. The methods' agreement is therefore also counted without it."], "members": [{"member": "HBr", "note": "Its own record lists a doubt. Its path ends as Br (on 1 Ni) + H (on 1 O).", "r²SCAN+rVV10": -1.43, "HSE06-D3(BJ)": -1.53, "rev-vdW-DF2": -1.27, "RPBE": -0.79, "ωB97M-V": -1.38}, {"member": "HCl", "note": "Its own record lists a doubt. Its path ends as Cl (on 1 Ni) + H (on 1 O).", "r²SCAN+rVV10": -1.26, "HSE06-D3(BJ)": -1.31, "rev-vdW-DF2": -1.1, "RPBE": -0.64, "ωB97M-V": -1.2}, {"member": "HF", "note": "Its own record lists a doubt. Its path ends as HF (on 1 Ni). It's to the lowest product found, which is at another bond or site than the path.", "r²SCAN+rVV10": -0.73, "HSE06-D3(BJ)": -0.65, "rev-vdW-DF2": -0.51, "RPBE": -0.13, "ωB97M-V": -0.64}], "agreement": {"margin": 0.03, "all methods but RPBE": {"on_each_member's_sign": {"agree": 3, "disagree": 0}, "on_each_pair's_order": {"agree": 3, "disagree": 0}}, "all methods": {"on_each_member's_sign": {"agree": 3, "disagree": 0}, "on_each_pair's_order": {"agree": 3, "disagree": 0}}, "HSE06-D3(BJ) against r²SCAN+rVV10": {"on_each_member's_sign": {"agree": 3, "disagree": 0}, "on_each_pair's_order": {"agree": 3, "disagree": 0}, "mean_difference": -0.0233, "mean_absolute_difference_as_percent_of_the_mean_size": 6.7, "mean_absolute_difference_in_changes_between_members_as_percent_of_their_mean_size": 25.7}, "rev-vdW-DF2 against r²SCAN+rVV10": {"on_each_member's_sign": {"agree": 3, "disagree": 0}, "on_each_pair's_order": {"agree": 3, "disagree": 0}, "mean_difference": 0.18, "mean_absolute_difference_as_percent_of_the_mean_size": 15.8, "mean_absolute_difference_in_changes_between_members_as_percent_of_their_mean_size": 8.6}, "ωB97M-V against r²SCAN+rVV10": {"on_each_member's_sign": {"agree": 3, "disagree": 0}, "on_each_pair's_order": {"agree": 3, "disagree": 0}, "mean_difference": 0.0667, "mean_absolute_difference_as_percent_of_the_mean_size": 5.8, "mean_absolute_difference_in_changes_between_members_as_percent_of_their_mean_size": 5.7}, "RPBE against r²SCAN+rVV10": {"on_each_member's_sign": {"agree": 3, "disagree": 0}, "on_each_pair's_order": {"agree": 3, "disagree": 0}, "mean_difference": 0.62, "mean_absolute_difference_as_percent_of_the_mean_size": 54.4, "mean_absolute_difference_in_changes_between_members_as_percent_of_their_mean_size": 5.7}}}]}